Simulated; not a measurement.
{"material": "amorphous Si₆₁Al₃₀Ti₉ oxynitride with 7% N", "family": "silicate, aluminate and oxynitride glasses", "design": {"Al": 30, "Mg": 0, "Sr": 0, "La": 0, "Y": 0, "Sc": 0, "Ta": 0, "Ti": 9, "nitrogen": 7}, "nominal_atomic_percent": {"Si": 21.88, "Al": 10.76, "Ti": 3.23, "O": 59.64, "N": 4.49}, "method": "A learned potential (a NEP fitted to r²SCAN) cooled 16 melts of about 400 atoms from 3795 K at 7 K/ps in LAMMPS. Anions were kept from pairing in the melts, and any percentage of N in the name is of the anions. The densities and neighbours are the potential's, at 300 K, over the 16 that stayed amorphous. The mean coordination counts the anions around a cation, which lie within 2.4 Å of Al, 2.1 Å of Si and 2.55 Å of Ti, or 0.1 Å more for nitrogen. The neighbours are counted in the same way. The rest are means over small cells, which the potential quenched faster. r²SCAN in the DFT code relaxed the atoms without spin, in a cell whose volume the potential had set, and HSE06 was run on the result. A gap lies between a cell's highest filled and lowest empty levels at Γ, so tail and defect states count. The formation energy is from the elements' crystals and O₂ and N₂ molecules, with no correction. The quench is many orders of magnitude faster than any real melt's, and the glass has no hydrogen or pores, so a deposited film may be denser or lighter. This composition may crystallise, unmix or lose nitrogen when it is really melted.", "check_against_measurements": {"summary": "This method's density was compared with 56 measurements on bulk silicate, aluminate and oxynitride glasses, of which 23 were new after the potential's last refit. It was 4% low on average and 11% low at worst, in the only glass with Ta, and a change between two glasses was off by 3.7% (root mean square). Only one glass had Ti, and every one with nitrogen also had Mg, Sr, Sc, Y or La. The number density is the same quantity over the known mean mass, so it has the same errors. No deposited film was compared, and nor was any gap, formation energy or coordination number.", "properties": {"density": {"bar": "met", "least_change_taken_as_resolved": "8%"}, "number density": {"bar": "met", "least_change_taken_as_resolved": "8%"}}}, "density_g_per_cm3": {"mean": 2.492, "standard_error": 0.009}, "atoms_per_nm3": {"mean": 72.28, "standard_error": 0.264}, "mean_coordination": {"mean": 4.117, "standard_error": 0.008}, "formation_energy_ev_per_atom": {"mean": -2.821, "standard_error": 0.009}, "r2scan_gap_ev": {"mean": 2.364, "standard_error": 0.335}, "hse06_gap_ev": {"mean": 3.604, "standard_error": 0.354}, "each_glass_density_g_per_cm3": [2.496, 2.487, 2.551, 2.527, 2.502, 2.481, 2.518, 2.47, 2.521, 2.438, 2.437, 2.495, 2.546, 2.438, 2.473, 2.499], "neighbours": {"Al": {"O": {"number": 3.89, "distance_angstrom": 1.802}, "N": {"number": 0.294, "distance_angstrom": 1.883}}, "Si": {"O": {"number": 3.603, "distance_angstrom": 1.631}, "N": {"number": 0.398, "distance_angstrom": 1.721}}, "Ti": {"O": {"number": 4.097, "distance_angstrom": 1.939}, "N": {"number": 0.589, "distance_angstrom": 1.963}}}, "small_cells": {"asked": 6, "relaxed": 6, "with_hse06": 6, "whose_relaxation_ended_early": 0, "with_crystalline_order": 0}, "run_times": ["a learned potential's quench at 7 K/ps in LAMMPS, 4 melts to a run, 4 runs (399 to 404 atoms): 3,995 to 4,216 s each on 4 vCPUs (AMD EPYC).", "a learned potential's quench of 6 small cells in LAMMPS (81 atoms): 217 s on 4 vCPUs (AMD EPYC).", "r²SCAN relaxation, 6 runs (78 to 81 atoms): 32 to 72 s each on 16 vCPUs (AMD EPYC, Intel Xeon).", "r²SCAN single point, 6 runs (78 to 81 atoms): 6 to 8 s each on 16 vCPUs (AMD EPYC).", "HSE06 single point, 6 runs (78 to 81 atoms): 13 to 24 s each on 16 vCPUs (AMD EPYC, Intel Xeon)."]}